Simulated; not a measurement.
{"formula": "NiPd2Zn9", "space_group": "P-1", "property": "electric field gradients and quadrupole couplings", "method": {"name": "r²SCAN", "program": "our DFT code", "known_error": "In our tests on 74 crystals, 83 quadrupole couplings of various elements lay typically 10% from the measured ones, and within 25% four times in five, though small ones can be far off."}, "notes": ["The gradients are for atoms at rest. Vzz is the tensor's principal value of largest size. A coupling is the size of eQVzz/h, for the isotope's tabulated quadrupole moment Q (Stone, IAEA, INDC(NDS)-0833, 2021). A site's number counts its element's sites in the structure's order.", "The gradient at Pd is what is left of large parts that cancel. In our repeats of gradients over 0.3 × 10²¹ V/m² that passed our other checks, our DFT code's and VASP's sizes differed by over a quarter at 3 of 36 sites of Pd and 12 of 55 of Pt.", "The gradient at Ni is less sure than the known error says. In our repeats of gradients over 0.3 × 10²¹ V/m² that passed our other checks, our DFT code's and VASP's sizes differed by over a quarter at 17 of 48 sites of Ni and 12 of 44 of Ir, against 4% of all others."], "caution": "Some of these results are doubtful; see the notes after them.", "values": {"sites": {"Ni": {"Vzz_1e21_V_per_m2": -3.02, "asymmetry": 0.23, "isotope": "61Ni", "quadrupole_coupling_size_MHz": 11.8, "highest_NQR_line_MHz": 5.96}, "Pd": {"Vzz_1e21_V_per_m2": -3.88, "asymmetry": 0.56, "isotope": "105Pd", "quadrupole_coupling_size_MHz": 61.8, "highest_NQR_line_MHz": 17.6}, "Zn1": {"Vzz_1e21_V_per_m2": -6.23, "asymmetry": 0.08, "Vzz_axis": "towards a neighbouring Pd", "isotope": "67Zn", "quadrupole_coupling_size_MHz": 18.4, "highest_NQR_line_MHz": 5.51}, "Zn2": {"Vzz_1e21_V_per_m2": 1.82, "asymmetry": 0.86, "Vzz_axis": "towards a neighbouring Zn", "isotope": "67Zn", "quadrupole_coupling_size_MHz": 5.38, "highest_NQR_line_MHz": 1.46}, "Zn3": {"Vzz_1e21_V_per_m2": -2.73, "asymmetry": 0.79, "Vzz_axis": "at 41° to its shortest bond (to Ni)", "isotope": "67Zn", "quadrupole_coupling_size_MHz": 8.05, "highest_NQR_line_MHz": 2.21}, "Zn4": {"Vzz_1e21_V_per_m2": 2.68, "asymmetry": 0.85, "Vzz_axis": "at 79° to its shortest bond (to Pd)", "isotope": "67Zn", "quadrupole_coupling_size_MHz": 7.89, "highest_NQR_line_MHz": 2.14}, "Zn5": {"Vzz_1e21_V_per_m2": 2.22, "asymmetry": 0.65, "Vzz_axis": "at 32° to its shortest bond (to Zn)", "isotope": "67Zn", "quadrupole_coupling_size_MHz": 6.56, "highest_NQR_line_MHz": 1.84}}}, "structure": {"cell": {"a": 4.745, "b": 5.693, "c": 6.175, "alpha": 83.82, "beta": 83.65, "gamma": 85.89}, "sites": [["Ni", "1a", 0, 0, 0], ["Pd", "2i", 0.2525, 0.8944, 0.5896], ["Zn", "1h", 0.5, 0.5, 0.5], ["Zn", "2i", 0.0049, 0.3149, 0.6769], ["Zn", "2i", 0.2411, 0.2381, 0.2499], ["Zn", "2i", 0.2488, 0.5916, 0.9259], ["Zn", "2i", 0.4921, 0.1582, 0.8337]], "relaxed_in": "r²SCAN", "starting_structure": "a calculated one from the Alexandria database"}, "ground_state": {"method": "r²SCAN", "program": "our DFT code", "energy_above_hull_meV_per_atom": 92, "magnetic_order": "none"}, "notes_on_the_results": {"notes": ["At Ni and Pd, a coarser mesh of k-points may change the gradient by up to a quarter, or by 0.04 × 10²¹ V/m² where it is small.", "Where the asymmetry is near 1, Vzz's sign and axis say little.", "The remaining notes are on the crystal's structure and ground state.", "Started from a learned potential's guess instead, DFT relaxes the crystal into another form, with space group P-1 and 13.56 Å³ per atom, which is 31 meV per atom lower, and which the energy above the hull doesn't count."]}, "run_times": {"this_property": ["Our DFT code, r²SCAN single point with electric field gradients, 2 runs (12 atoms): 30 s (560 k-points) and 59 s (1,210 k-points) on 16 vCPUs."]}}